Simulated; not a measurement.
{"formula": "Ca3Cd4ZnO8", "space_group": "C2/m", "property": "effective masses", "method": {"name": "r²SCAN without spin–orbit coupling or phonons, as the bare bands' conductivity masses, averaged over each edge's carriers at 300 K", "program": "The DFT code and BoltzTraP2 26.3.1", "known_error": "In our tests against HSE06 with spin–orbit coupling, r²SCAN's mean masses were 8% off for the electrons of 12 semiconductors and 13% off for the holes of nine, which were mostly too light."}, "notes": ["A carrier's mass is the harmonic mean over directions.", "The distance to the next band is the least at one k-point, among the states within 0.1 eV of the edge.", "The calculated cell is nearly 4 copies of a smaller one. That folds the bands, so the next band can be the same one, brought from another wavevector.", "The remaining notes are on the crystal's structure and ground state.", "The gap of an oxide of Zn, Cd, In or tetravalent Sn in r²SCAN is often half the real one."], "values": {"electron_mass_mₑ": 0.27, "electron_masses_by_direction_mₑ": {"at 17° from the normal to the ab plane": 0.28, "across that direction": 0.27}, "electron_density_of_states_mass_mₑ": 0.27, "effective_density_of_conduction_states_at_300_K_per_cm3": 3.5e+18, "distance_to_the_next_conduction_band_eV": 3.49, "hole_mass_mₑ": 1.1, "hole_masses_by_direction_mₑ": {"along c": 0.65, "along b": 0.92, "normal to the bc plane": 12}, "hole_density_of_states_mass_mₑ": 3.5, "effective_density_of_valence_states_at_300_K_per_cm3": 1.6e+20, "distance_to_the_next_valence_band_eV": 0.26}, "structure": {"cell": {"a": 11.456, "b": 6.626, "c": 6.593, "beta": 124.48}, "sites": [["Ca", "2a", 0, 0, 0], ["Ca", "4f", 0.25, 0.25, 0.5], ["Cd", "2c", 0, 0, 0.5], ["Cd", "2d", 0, 0.5, 0.5], ["Cd", "4e", 0.25, 0.25, 0], ["Zn", "2b", 0, 0.5, 0], ["O", "4i", 0.2385, 0, 0.7384], ["O", "4i", 0.2478, 0, 0.2496], ["O", "8j", 0.0006, 0.2684, 0.2329]], "relaxed_in": "r²SCAN", "starting_structure": "a calculated one from the Alexandria database"}, "ground_state": {"method": "r²SCAN", "program": "dft", "energy_above_hull_meV_per_atom": 46, "magnetic_order": "none"}, "run_times": {"this_property": ["r²SCAN single point with band energies, 5 runs (16 atoms, 48 k-points): from 10 s (bands at 255 k-points) to 34 s (bands at 320 k-points) on 16 vCPUs, summing to 84 s.", "BoltzTraP2, band interpolation and Boltzmann transport (16 atoms, 6 bands, 600 irreducible k-points): 8 s on 4 vCPUs (Intel Xeon).", "Together these used 23 vCPU-minutes."]}}